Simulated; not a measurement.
{"formula": "CaMgIn4S8", "space_group": "R3m", "property": "electronic permittivity and Born charges", "method": {"name": "HSE06 perturbation theory, with the ions held, on the structure from r²SCAN", "program": "dft", "known_error": "In our tests of HSE06 on 19 crystals without moments, the electronic permittivity was typically 2% from the measured one, and at worst 35% too low."}, "notes": ["The indices and the reflectance, at normal incidence, hold well below the gap and above the vibrations, and the polarisability is by Clausius and Mossotti's relation. A single permittivity is a mean over directions, and the single index and the reflectance follow from the mean electronic permittivity. The principal indices are listed lowest first, and the birefringence is their spread.", "Tensors have x along a and y in the plane of a and b, and a Born tensor is that of the atom at its site's listed position, with a row for each direction of the field. An element's sites are numbered in the structure's order.", "The structure's stability wasn't tested in HSE06."], "caution": "Some of these results are doubtful; see the notes after them.", "structure": {"cell": {"a": 7.781, "c": 18.93}, "sites": [["Ca", "3a", 0, 0, 0], ["Mg", "3a", 0, 0, 0.3747], ["In", "3a", 0, 0, 0.7592], ["In", "9b", 0.1617, 0.8383, 0.2141], ["S", "3a", 0, 0, 0.1391], ["S", "3a", 0, 0, 0.623], ["S", "9b", 0.1537, 0.8463, 0.4651], ["S", "9b", 0.1844, 0.8156, 0.9586]], "relaxed_in": "r²SCAN", "starting_structure": "a calculated one from the Alexandria database"}, "values": {"electronic_permittivity": 5.78, "refractive_index": 2.4, "principal_refractive_indices": [2.362, 2.425, 2.425], "birefringence": 0.062, "reflectance_below_the_gap": 0.17, "electronic_polarisability_Å3_per_formula_unit": 48.5, "electronic_permittivity_tensor": [[5.88, 0, 0], [0, 5.88, 0], [0, 0, 5.58]], "born_charges_e": [{"site": "Ca", "mean": 2.35, "tensor": [[2.29, 0, 0], [0, 2.29, 0], [0, 0, 2.46]]}, {"site": "Mg", "mean": 2.22, "tensor": [[1.92, 0, 0], [0, 1.92, 0], [0, 0, 2.82]]}, {"site": "In1", "mean": 3.42, "tensor": [[3.3, 0, 0], [0, 3.3, 0], [0, 0, 3.67]]}, {"site": "In2", "mean": 3.52, "tensor": [[3.98, -0.3, -0.26], [-0.3, 3.63, 0.15], [-0.15, 0.09, 2.95]]}, {"site": "S1", "mean": -2.22, "tensor": [[-2.17, 0, 0], [0, -2.17, 0], [0, 0, -2.32]]}, {"site": "S2", "mean": -2.67, "tensor": [[-2.18, 0, 0], [0, -2.18, 0], [0, 0, -3.63]]}, {"site": "S3", "mean": -2.46, "tensor": [[-2.9, 0.41, 0.51], [0.41, -2.42, -0.29], [0.58, -0.34, -2.06]]}, {"site": "S4", "mean": -2.1, "tensor": [[-2.21, 0.02, 0.19], [0.02, -2.19, -0.11], [0.26, -0.15, -1.89]]}]}, "ground_state": {"method": "r²SCAN", "program": "dft", "energy_above_hull_meV_per_atom": 55, "magnetic_order": "none"}, "notes_on_the_results": {"notes": ["Where the gap without exact exchange is narrow or closed, as it is here, HSE06's electronic permittivity can be far off.", "The remaining notes are on the crystal's structure and ground state.", "At its size, the gap in r²SCAN is typically 20 to 40% too narrow, by our tests, and can be under half the real one."]}, "run_times": {"this_property": ["HSE06 single point (14 atoms, 3×3×3 k-mesh): 34 s on 16 vCPUs (Intel Xeon).", "HSE06 DFPT permittivity and Born charges with their ground state (14 atoms, 3×3×3 k-mesh, 6×6×6 k-mesh for the field's response in a reduced basis, 8×8×8 k-mesh for the sum of the electric susceptibility, 2×2×2 k-mesh for the exact exchange in that response): 15 min on 32 vCPUs (Intel Xeon).", "Together these used 8.2 vCPU-hours."]}}